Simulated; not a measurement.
{"formula": "Ni7PdSi8", "space_group": "P-1", "property": "surface energy and work function", "of": {"face": "(0 1 0)", "termination": "Ni, with Si at 0.23 Å and Ni at 0.35 Å beneath it as cut"}, "method": {"name": "r²SCAN on a slab", "program": "dft", "known_error": "In our r²SCAN tests, work functions were 0.2 eV too low on average and up to 0.7 (37 faces of 16 crystals), and five elements' mean surface energies within 21% of measurement; compounds' are untested."}, "notes": ["The slab has no spin, so any moment that Ni would take up at the face is left out.", "The surface stress is rough: in our test on one face of a metal, it went from 0.8 to 1.9 N/m with the mesh and the thickness.", "The cut breaks 23.7 Ni–Si (2.28 to 2.46 Å), 10.1 Ni–Ni (2.64 to 2.74 Å), 3.4 Ni–Pd (2.74 Å), 3.4 Pd–Si (2.49 Å) and 1.7 Si–Si (2.64 Å) bonds per nm², for the two new faces together.", "The slab is bare and stoichiometric. A learned potential (PET-OMat) chose its cut and starting positions, from which r²SCAN relaxed it. A reconstruction may have been missed, and no other thickness was tried."], "structure": {"cell": {"a": 7.653, "b": 7.67, "c": 8.481, "alpha": 114.39, "beta": 114.27, "gamma": 94.95}, "sites": [["Ni", "2i", 0.029, 0.3393, 0.3773], ["Ni", "2i", 0.1616, 0.9668, 0.6213], ["Ni", "2i", 0.2247, 0.9147, 0.1267], ["Ni", "2i", 0.2777, 0.5907, 0.8701], ["Ni", "2i", 0.3405, 0.5273, 0.3751], ["Ni", "2i", 0.4137, 0.2195, 0.1277], ["Ni", "2i", 0.4686, 0.1564, 0.6196], ["Pd", "2i", 0.0921, 0.2783, 0.8748], ["Si", "2i", 0.064, 0.6349, 0.382], ["Si", "2i", 0.1118, 0.1894, 0.1309], ["Si", "2i", 0.1414, 0.0673, 0.3821], ["Si", "2i", 0.2111, 0.622, 0.1345], ["Si", "2i", 0.3063, 0.8897, 0.8744], ["Si", "2i", 0.3629, 0.4448, 0.6257], ["Si", "2i", 0.4016, 0.3053, 0.8747], ["Si", "2i", 0.4418, 0.8598, 0.6236]], "relaxed_in": "r²SCAN", "starting_structure": "an ordered model of a disordered alloy, made by putting other elements into a structure from the Materials Project or the Crystallography Open Database and relaxing it with the learned potential PET-OMat", "slab": {"atoms": 64, "thickness_A": 13.3, "surface_cell": {"a": 7.65, "b": 8.48, "gamma": 65.7}}}, "values": {"surface_energy_J_per_m2": 1.86, "work_function_eV": 4.83, "tensile_surface_stress_averaged_over_directions_N_per_m": 1.5, "outer_atoms_move_out_from_slab_middle_A": {"Ni": -0.13}}, "ground_state": {"method": "r²SCAN", "program": "dft", "energy_above_hull_meV_per_atom": 21, "magnetic_order": "none"}, "notes_on_the_results": {"notes": ["Another cut of this face gives 1.81 J/m², as the mean of its two sides.", "Another cut of this face gives 1.84 J/m², as the mean of its two sides."]}, "run_times": {"this_property": ["The learned potential PET-OMat, first guess at the structure, which DFT may not use (32 atoms): 12 s on 4 vCPUs (AMD EPYC).", "The learned potential PET-OMat, screening and relaxations of candidate slabs, 3 runs (at most 112 atoms): from 50 s (1 face) to 3.7 min (14 faces) on 16 vCPUs, summing to 5.4 min.", "r²SCAN relaxation in a fixed cell, 6 runs (cell with vacuum): from 81 s (64 atoms, 25 k-points, 5 steps) to 3.2 min (64 atoms, 25 k-points, 7 steps) on 16 vCPUs (AMD EPYC), summing to 14 min.", "r²SCAN single point, 9 runs: from 1.7 min to 4.7 min (both of those: 64 atoms, 56 k-points, cell with vacuum) on 16 vCPUs (AMD EPYC), summing to 24 min.", "Together these used 11 vCPU-hours.", "These runs were for 6 cuts of its faces together."]}}